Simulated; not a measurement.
{"formula": "Ba2Y(CO3)2F3", "space_group": "Pbcn", "property": "point defect", "of": {"defect": "Ba on Y's site"}, "method": {"name": "r²SCAN supercell at one k-point, searched from several starting structures in PBEsol, relaxed in VASP, given its energies by single points in our DFT code, corrected for its size, and set against HSE06's band edges", "program": "VASP 6.6.1 for the supercells' structures, with our DFT code for their energies, our DFT code for the band edges and the permittivity, and pydefect 0.10.1 for the correction", "known_error": "This sort of defect wasn't checked systematically, but donors' levels deeper than 0.1 eV were 0.4 eV from measured ones on average, and anion vacancies' 0.6 eV, and localised holes were up to 0.8 eV too deep; formation energies were 0.5 eV off for Schottky and Frenkel pairs, nearly all in halides, and a like calculation of neutral oxygen vacancies was 0.8 eV off. All those tests but the oxygen vacancies' had VASP's energies for the supercells, and not our DFT code's. The cells weren't relaxed again in our DFT code, which would usually change the energies only slightly. A capture's relaxation and emission peak are more sensitive to that."}, "notes": ["Charges from +1 to −1 were calculated, in a supercell of 112 atoms whose images lie 11.7 Å apart. There, at one mean-value k-point, away from Γ, VASP relaxed eight defect structures with PBEsol, and then, with r²SCAN, the best at each charge that the defect held. A relaxation stops, often at its first step in the second functional, once it is predicted to gain under 4 meV more in the first or 8 meV in the second, and that gain is counted. One that runs out of steps may have up to 50 meV left. The size correction (after Kumagai and Oba) uses a static permittivity of 7.8 to 9.8 by axis.", "The remaining notes are on the crystal's structure and ground state.", "The gap in r²SCAN is typically 20 to 30% too narrow, by our tests."], "caution": "Some of these results are doubtful; see the notes after them.", "values": {"host_band_gap_eV": 7.36, "stable_charges": [0, -1], "further_charges_may_be_stable": true, "transition_levels": [{"charges": "0/-1", "above_valence_band_eV": 1.75, "below_conduction_band_eV": 5.61, "kind": "hole localised at the defect"}], "formation_energy_with_fermi_level_at_valence_band_top_eV": {"0": 1.41, "-1": 3.16}, "formation_energy_with_fermi_level_in_mid_gap_eV": -0.52, "growth_for_these_energies": {"favours_the_defect": "most", "chemical_potentials_from_elements_at_0_K_eV": {"Ba": -7.06, "Y": -9.83}, "in_equilibrium_with": ["O₂ gas at 1000 K and 1 bar", "solid BaCO₃ from the Materials Project", "solid CO₂ from the Materials Project", "solid Ba₄Y₃F₁₇ from the Materials Project"]}, "opposite_growth": {"chemical_potentials_from_elements_at_0_K_eV": {"Ba": -5.05, "Y": -6.3}, "in_equilibrium_with": ["elemental C", "solid Y(CO₃)F from our own calculations", "solid Y₂O₂(CO₃) (structure by analogy)", "solid Y₃O₂F₅ (structure by analogy)"], "adds_to_formation_energy_eV": 1.52}, "unpaired_electrons": {"0": 1, "-1": 0}, "capture_of_a_carrier": {"charge_before": 0, "captures": "electron", "zero_phonon_line_eV": 5.61, "relaxation_energy_eV": 1.25, "mean_phonon_energy_meV": 80, "huang_rhys_factor": null, "classical_barrier_to_nonradiative_capture_eV": 3.81, "emission_peak_if_radiative_eV": 4.36, "emission_width_at_300_K_eV": 0.78}}, "structure": {"cell": {"a": 9.467, "b": 6.96, "c": 11.805}, "sites": [["Ba", "8d", 0.1203, 0.2382, 0.0711], ["Y", "4c", 0, 0.7726, 0.25], ["C", "8d", 0.1943, 0.4795, 0.3204], ["O", "8d", 0.0894, 0.4797, 0.8862], ["O", "8d", 0.1876, 0.4562, 0.7176], ["O", "8d", 0.202, 0.1197, 0.8552], ["F", "4c", 0, 0.1003, 0.25], ["F", "8d", 0.0941, 0.1504, 0.578]], "relaxed_in": "r²SCAN", "starting_structure": "a measured one from the Crystallography Open Database"}, "ground_state": {"method": "r²SCAN", "program": "our DFT code", "energy_above_hull_meV_per_atom": 0, "magnetic_order": "none"}, "notes_on_the_results": {"notes": ["Aligned by the mean electrostatic potential, HSE06's valence-band top lies 0.88 eV below r²SCAN's, and its conduction-band bottom 0.44 eV above r²SCAN's, whose gap is 6.05 eV with the supercell's settings. Unless it is said below, a deep level stays put while those edges move, so its depth changes by that edge's shift.", "The formation energies and levels are from single points in our DFT code with r²SCAN, at the same k-point, on the structures that VASP relaxed: the perfect cell's and the defect's at charges of +1, 0 and −1, and also as the trapped hole distorts it. The elements' energies are our DFT code's too, as the chemical potentials are. The structures, the spins, the orbitals that decide which states count and the relaxation that follows a capture are VASP's. So are r²SCAN's own gap and band edges above, and the energy by which the perfect crystal traps a carrier, which therefore compares only roughly with the energies here.", "At the level (0/−1) the hole is localised on and around one O (one with 3 Ba and 1 C neighbours). Its energy is taken from the orbital that it empties, in the distorted cell with that orbital filled, since r²SCAN would spread it out, and moves with the valence-band top from r²SCAN to HSE06. It isn't known whether the defect can turn positive, since no starting structure put a second hole into the first one's distortion.", "At a charge of −1, it has 3 F at 2.59 to 2.66 Å, 6 O at 2.69 to 2.85 Å and 2 C at 3.14 Å, where Y had 3 F at 2.28 Å, 6 O at 2.40 to 2.53 Å and 2 C at 2.87 Å. At a charge of 0 the defect has the localised hole. 43% of its orbital is on one O, with 51% in all on two more O nearby. The first O's bond to C, of 1.29 Å, shortens by 0.01 Å, and its 3 bonds to Ba, of 2.71 to 2.90 Å, lengthen by between 0.09 and 0.21 Å.", "At a charge of 0 the defect can capture an electron from the conduction-band bottom, which frees 5.61 eV. The atoms then move, by 4.2 amu^½ Å in mass-weighted distance, and give 1.25 eV to phonons, so the emission peaks at 4.36 eV. Of that relaxation, 0.41 eV is the correction for the cell's size, mostly for the ions' polarisation beyond it. The motion and its forces are only those within the cell. By the forces that set off that motion, the phonons' mean energy is 80 meV, and so the Huang–Rhys factor is 16. That makes the band 0.74 eV wide at half its height in the cold, and 0.78 eV at 300 K. The two states' parabolas cross 3.8 eV up, which is the classical barrier to capture without light. Any error in HSE06's gap passes into these energies. Stiff modes rule the phonons' mean energy, and far softer ones the atoms' motion, so that Huang–Rhys factor can't be trusted. The electron is taken from its band's edge, though by this method it first traps itself in this crystal, by 1.87 eV, which would lower the zero-phonon line by as much. In our tests in GaN, this method's emission peaks were 0.15 to 0.9 eV too low.", "By this method a hole also traps itself in the perfect crystal, by 1.07 eV, so no more than the rest of its depth binds it to the defect.", "F₂ and O₂ are taken as no richer than at 1000 K and 1 bar, and all else is at 0 K. With the Fermi level less than 4.20 eV below the conduction-band bottom its energy is below zero, so it would form until it had pushed the Fermi level back. The supercell's shape and volume were held, and the strain around this Ba reaches its images, so the formation energies may be too high or too low.", "Only the nearest neighbours are listed, so longer bonds may be left out. HSE06 often makes so wide a gap too narrow, by a few tenths of an eV or, in the widest, by over 2 eV, so levels may lie further from one edge or both than is given, and one just inside the true gap may be missed. The edges' error also passes into the formation energies of charged states, and of those with a shallow or localised carrier."]}, "run_times": {"this_property": ["Our DFT code, r²SCAN single point, 6 runs: from 17 s (56 atoms, 12 k-points) to 2.9 min (112 atoms, 1 k-point, spin-polarised) on 4 vCPUs, summing to 9.0 min.", "Our DFT code, HSE06 single point with band energies (56 atoms, 8 k-points, bands at 5 k-points): 6.5 min on 32 vCPUs (AMD EPYC).", "Our DFT code, r²SCAN single point with band energies (56 atoms, 45 k-points, bands at 4 k-points): 25 s on 16 vCPUs (AMD EPYC).", "Our DFT code, r²SCAN single point with band energies (56 atoms, 45 k-points, bands at 12 k-points): 95 s on 4 vCPUs (Intel Xeon).", "Our DFT code, r²SCAN DFPT Γ-point phonons, permittivity and Born charges with their ground state (56 atoms, 12 k-points, further k-points of its own for the field's response): 4.3 min on 16 vCPUs (AMD EPYC).", "pydefect, finite-size charge corrections, 18 runs: 2 to 5 s each on 4 vCPUs (AMD EPYC), summing to 47 s.", "Its runs, timed or not, include those on the perfect crystal, and any on an element, but not those behind its hull of competing phases."]}}